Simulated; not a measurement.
{"formula": "ScNi2Ga", "space_group": "P6_3/mmc", "property": "relaxed structure and formation energy", "method": {"name": "r²SCAN", "program": "dft", "known_error": "On alloys and other crystals with few anions or none in our tests, it missed measured formation enthalpies by 0.05 eV per atom and volumes by 1.5% on average. Its competing phases and elements may have used any of our builds. Put on one zero, their energies agreed within 0.13 meV per atom in nine of ten, but about one magnetic run in fifty ended in another state."}, "notes": ["A learned potential took the relaxation's first steps, and DFT finished it. No distortion of lower symmetry was looked for, except any that an order of spins or orbitals brings, so the crystal may be unstable against one.", "The hull is built from a list of measured and predicted phases of these elements, in the same method. Most of those were relaxed by a learned potential and then loosely by DFT, which in a few left the potential's cell as it was.", "In our tests the cohesive energies of 22 transition metals missed by 0.4 eV per atom on average, and a compound carries its elements' errors in proportion.", "The states at the Fermi level are averaged over about 0.1 eV.", "The formation energy is relative to hcp Sc (ferromagnetic in r²SCAN, unlike the real metal; the moments lower that metal by about 40 meV per Sc atom), ferromagnetic fcc Ni and α-Ga."], "values": {"formation_energy_eV_per_atom": -0.568, "energy_above_hull_meV_per_atom": 19, "cohesive_energy_eV_per_atom": 4.61, "band_gap_eV": 0.0, "states_at_fermi_level_per_eV_per_atom": 0.71, "unenhanced_sommerfeld_coefficient_mJ_per_K2_per_mol_of_atoms": 1.68, "density_g_per_cm3": 6.76, "volume_Å3_per_atom": 14.26, "magnetic_order": "none", "dimensions_of_bonding": 3, "is_polar": false, "nearest_neighbours_Å": {"Ni–Ga": 2.42, "Sc–Ni": 2.65}, "neighbours": {"Sc": "8 Ni (2 at 2.65 and 6 at 2.71 Å) and 6 Ga at 3.08 Å", "Ni": "3 Ga at 2.42 Å, 4 Sc (1 at 2.65 and 3 at 2.71 Å) and 4 Ni (3 at 2.67 and 1 at 2.74 Å)", "Ga": "6 Ni at 2.42 Å and 6 Sc at 3.08 Å"}, "lowest_mixture_of_other_formulas": [{"formula": "Sc6Ni16Ga7", "space_group": "Fm-3m", "share_of_atoms": 0.558, "formation_energy_eV_per_atom": -0.554, "structure_is_by_analogy": true}, {"formula": "ScNiGa", "space_group": "Pnma", "share_of_atoms": 0.231, "formation_energy_eV_per_atom": -0.68, "structure_is_by_analogy": true}, {"formula": "Sc3Ni6Ga2", "space_group": "Im-3m", "share_of_atoms": 0.211, "formation_energy_eV_per_atom": -0.573, "structure_is_by_analogy": true}], "energy_above_that_mixture_meV_per_atom": 19}, "measured": ["Measured on ScGaNi2 (Fm-3m): volume 13.67 Å³/atom (diffraction)."], "structure": {"cell": {"a": 4.047, "c": 8.042}, "sites": [["Sc", "2c", "1/3", "2/3", 0.25], ["Ni", "4f", "1/3", "2/3", 0.58], ["Ga", "2a", 0, 0, 0]], "relaxed_in": "r²SCAN", "before_relaxation": {"source": "a calculated one from the Open Quantum Materials Database", "space_group": "P6_3/mmc", "cell": {"a": 4.094, "c": 8.046}, "sites": [["Sc", "2c", "1/3", "2/3", 0.25], ["Ni", "4f", "1/3", "2/3", 0.5821], ["Ga", "2a", 0, 0, 0]]}}, "notes_on_the_results": {"notes": ["Another structure of this formula, a measured one (COD 1523490) in space group Fm-3m, lies 7 meV per atom above the crystal.", "The relaxed crystal is itself among the listed phases, one from OQMD.", "No lower state came from starting with parallel or opposed spins."]}, "run_times": {"relaxation_and_ground_state": ["The learned potential PET-OMat, first guess at the structure, which DFT may not use (8 atoms): 10 s on 4 vCPUs (AMD EPYC).", "r²SCAN single point, 10 runs (8 atoms): from 7 s (405 k-points, light settings) to 18 s (405 k-points, spin-polarised, light settings) on 4 vCPUs (AMD EPYC), summing to 2.0 min.", "r²SCAN single point, 2 runs (16 atoms, 250 k-points, spin-polarised, light settings): 20 s each on 16 vCPUs (AMD EPYC).", "r²SCAN relaxation (8 atoms, 405 k-points, 5 steps): 13 s on 4 vCPUs (AMD EPYC).", "r²SCAN single point with band energies (8 atoms, 500 k-points, bands at 158 k-points): 16 s on 4 vCPUs (AMD EPYC).", "Together these used 21 vCPU-minutes."]}}